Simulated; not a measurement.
{"formula": "SrCa2SnTe4", "space_group": "P2/m", "property": "Bader charges", "method": {"name": "r²SCAN+rVV10, with Bader's analysis of the density", "program": "our DFT code", "known_error": "In our tests on over 100 crystals, our DFT code's and VASP's mean charges of an element differed by 0.01 e in the median, and by about 0.3 e at most, in perchlorates, where our DFT code's match a calculation with all the electrons."}, "notes": ["Sites are numbered by element in the order of the structure's list, and are given only where an element's atoms differ by 0.05 e or more.", "A Bader charge is not an oxidation state: in a salt it's usually smaller, and in an alloy it also counts how the atoms share the space.", "Our own script averages the atoms' charges, and gives any maximum of the density on a bond between two like atoms of a non-metal or metalloid to those atoms.", "The values leave out spin–orbit coupling.", "The remaining notes are on the crystal's structure and ground state.", "The gap in r²SCAN+rVV10 is typically 20 to 30% too narrow, by our tests."], "structure": {"cell": {"a": 7.885, "b": 4.548, "c": 7.912, "beta": 109.41}, "sites": [["Sr", "1a", 0, 0, 0], ["Ca", "1f", 0, 0.5, 0.5], ["Ca", "1g", 0.5, 0, 0.5], ["Sn", "1e", 0.5, 0.5, 0], ["Te", "2m", 0.2536, 0, 0.7444], ["Te", "2n", 0.2584, 0.5, 0.2593]], "relaxed_in": "r²SCAN+rVV10", "starting_structure": "a calculated one from the Alexandria database"}, "values": {"mean_charges_e": {"Sr": 1.47, "Ca": 1.47, "Sn": 0.79, "Te": -1.3}, "charges_of_unlike_sites_e": {"Te1": -1.25, "Te2": -1.36}, "mean_basin_volumes_Å3": {"Sr": 20.0, "Ca": 15.0, "Sn": 26.3, "Te": 47.8}}, "ground_state": {"method": "r²SCAN+rVV10", "program": "our DFT code", "energy_above_hull_meV_per_atom": 35, "magnetic_order": "none"}, "run_times": {"this_property": ["Our DFT code, r²SCAN+rVV10 single point with Bader charges (8 atoms, 128 k-points): 25 s on 4 vCPUs (AMD EPYC)."]}}